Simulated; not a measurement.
{"formula": "BaY2Te4", "space_group": "Cmcm", "property": "effective masses", "method": {"name": "r²SCAN+rVV10 without spin–orbit coupling or phonons, as the bare bands' conductivity masses, averaged over each edge's carriers at 300 K", "program": "The DFT code and BoltzTraP2 26.3.1", "known_error": "In our tests against HSE06 with spin–orbit coupling, r²SCAN's mean masses were 8% off for the electrons of 12 semiconductors and 13% off for the holes of nine, which were mostly too light."}, "notes": ["A carrier's mass is the harmonic mean over directions.", "The distance to the next band is the least at one k-point, among the states within 0.1 eV of the edge.", "Spin–orbit coupling on its heavy atoms can change the masses markedly.", "Coordinates of k are in the reciprocal axes of the conventional cell.", "The remaining notes are on the crystal's structure and ground state.", "Without spin–orbit coupling, a narrow gap in r²SCAN+rVV10 of a compound of Sb, Te, Hg or Tl can be too wide as well as too narrow.", "With spin–orbit coupling a gap in r²SCAN+rVV10 is usually too narrow, so it needn't be nearer the real one than the gap without."], "structure": {"cell": {"a": 4.476, "b": 14.545, "c": 15.217}, "sites": [["Ba", "4c", 0, 0.1104, 0.25], ["Y", "8f", 0, 0.3651, 0.0657], ["Te", "4a", 0, 0, 0], ["Te", "4c", 0, 0.4349, 0.25], ["Te", "8f", 0, 0.2694, 0.6141]], "relaxed_in": "r²SCAN+rVV10", "starting_structure": "a calculated one from the Alexandria database"}, "values": {"electron_mass_mₑ": 0.44, "electron_masses_by_direction_mₑ": {"along a": 0.24, "along b": 0.6, "along c": 0.96}, "electron_density_of_states_mass_mₑ": 0.51, "effective_density_of_conduction_states_at_300_K_per_cm3": 9e+18, "conduction_bottom_at": "zone-boundary point k = (0, 1, 0)", "distance_to_the_next_conduction_band_eV": 0.13, "hole_mass_mₑ": 0.69, "hole_masses_by_direction_mₑ": {"along c": 0.41, "along b": 1.0, "along a": 1.1}, "hole_density_of_states_mass_mₑ": 0.82, "effective_density_of_valence_states_at_300_K_per_cm3": 1.9e+19, "valence_top_at": "Γ", "distance_to_the_next_valence_band_eV": 0.0}, "ground_state": {"method": "r²SCAN+rVV10", "program": "dft", "energy_above_hull_meV_per_atom": 28, "magnetic_order": "none"}, "notes_on_the_results": {"notes": ["The remaining notes are on the crystal's structure and ground state.", "The crystal lies 28 meV per atom above another structure of this formula, a measured one (COD 1521658) in space group Pnma."]}, "run_times": {"this_property": ["r²SCAN+rVV10 single point with band energies, 6 runs (14 atoms, 48 k-points): from 9 s (bands at 30 k-points) to 53 s (bands at 320 k-points) on 16 vCPUs (Intel Xeon), summing to 3.5 min.", "BoltzTraP2, band interpolation and Boltzmann transport (14 atoms, 6 bands, 570 irreducible k-points): 16 s on 4 vCPUs (Intel Xeon).", "Together these used 57 vCPU-minutes."]}}